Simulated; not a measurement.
{"formula": "SrCu2Ga2", "space_group": "I4/mmm", "property": "optical response and colour of a metal", "method": {"name": "r²SCAN", "program": "dft", "known_error": "In our tests on 21 metals, its reflectance near 633 nm missed the measured one by 4 percentage points in the median, but by 19 to 28 in copper, TiN and AuAl₂, and in an earlier test by 38 in VN."}, "notes": ["The spectrum is that of independent particles, without local fields or spin–orbit coupling. The free electrons' damping isn't calculated, but taken as 0.1 eV. The transitions between bands are smeared by 0.1 eV, and their lifetimes, which would smooth peaks and dips, are left out.", "A reflectance is a flat surface's at normal incidence, and the colour is that of its mirror reflection in daylight. They and ε are means over polarisations. The film is free-standing and has that mean ε, and the sunlight is AM1.5G. The sphere is far smaller than the wavelength, and a value for a range is a mean over photon energy.", "r²SCAN puts the filled d bands of Cu too high, so any transitions from them begin too low, in a true metal by some tenths of an eV.", "The lowest plasmon is taken as the first energy at which ε₁ rises through zero with an ε₂ under 2, or under 5 if that zero is sharp. The strongest peak of energy loss can lie far higher. Over 8 eV ε₁ often grazes zero, so the plasmon can be many eV wide, and another zero could have counted. Its energy hasn't been tested against measurement."], "caution": "The crystal's structure or ground state is in some doubt; see the notes after the results.", "values": {"unscreened_plasma_energy_of_free_electrons_eV": 6.25, "least_unscreened_plasma_energy_over_polarisations_eV": 4.77, "polarisation_of_plasmon_and_onset": "across c", "lowest_plasmon_eV": 12.5, "interband_onset_eV": null, "reflectance_percent": {"450 nm": 67, "550 nm": 78, "633 nm": 79, "650 nm": 79}, "permittivity_at_633_nm": {"ε1": -21, "ε2": 14}, "interband_ε2": {"0.5 eV": 36, "0.75 eV": 32, "1 eV": 28, "1.25 eV": 31, "1.5 eV": 35, "2 eV": 13, "3 eV": 4.5, "5 eV": 5.9}, "plasmonic_quality_−ε1/ε2_at_633_nm": 1.4, "colour_CIELAB": {"L*": 91, "a*": -2, "b*": 8, "C*": 9}, "sunlight_absorbed_by_an_opaque_piece_percent": 27, "daylight_through_a_10_nm_film_percent": 33, "width_of_hyperbolic_range_eV": 0.0, "absorption_of_a_small_sphere_in_water_um2_per_um3": {"400 to 700 nm": 26, "700 to 1350 nm": 3.3}, "mean_interband_ε2_from_800_to_2500_nm": 32}, "structure": {"cell": {"a": 4.22, "c": 10.569}, "sites": [["Sr", "2a", 0, 0, 0], ["Cu", "4e", 0, 0, 0.3768], ["Ga", "4d", 0, 0.5, 0.25]], "relaxed_in": "r²SCAN", "starting_structure": "a calculated one from the Alexandria database"}, "ground_state": {"method": "r²SCAN", "program": "dft", "energy_above_hull_meV_per_atom": 87, "magnetic_order": "none"}, "notes_on_the_results": {"notes": ["The free electrons' plasma energy is 6.25 eV (6.9 across c and 4.8 along c). The plasmon is given for light polarised across c, where the crystal conducts best. With the transitions between bands, the lowest plasmon lies at 12.50 eV, where that polarisation's ε₁ rises through zero and ε₂, with the free electrons' part, is 0.51.", "Up to 8 eV, the mean ε₂ of the transitions between bands has local peaks of 35 at 1.4 eV and 7.6 at 4.3 eV. For light polarised across c, the ε₂ of the transitions between bands is already over 1 at 0.3 eV, the lowest energy that is looked at, so no onset is given. A clear window, in which it stays under 1 just above the plasmon, is looked for only where the plasmon lies under 5 eV.", "At 633 nm, depending on the polarisation, it reflects 82% across c and 74% along c, a contrast of 9 points by the unrounded values.", "Between 0.5 and 5 eV, a small sphere of it in water absorbs with its most prominent peak at 3.23 eV, where its cross-section for each volume is 75 μm² per μm³ and ε is −3.6 + 4.2i for the polarisation that absorbs most. By 5 eV that cross-section has risen further, to 92. The sphere's plasmon needs ε₁ near −3.5 and a small ε₂.", "From 3.40 eV to 4.43 eV, ε₁ is negative for one polarisation and positive for another, and that is the widest of several such stretches. But to count as hyperbolic it has to be larger in size than ε₂ in both, and no such range is 0.05 eV wide. Within that stretch it comes nearest at 4.16 eV, where ε is −2.0 + 7.1i across c and 2.3 + 8.1i along c.", "The remaining notes are on the crystal's structure and ground state.", "Another structure of this formula, one built by analogy with a form of SrAu₂Ga₂, in space group P4/nmm, lies 35 meV per atom below the crystal."]}, "run_times": {"this_property": ["r²SCAN single point with independent-particle optics (5 atoms, 600 k-points, 72 bands, k·p interpolation between the k-points): 48 s on 4 vCPUs (Intel Xeon)."]}}